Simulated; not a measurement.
{"material": "amorphous SiO₂/largely crystalline HfO₂ with an oxide layer of 50% Dy and 50% Zr, at 10.9×10¹⁴ cations/cm²", "family": "thinner and thicker dipole layers between amorphous silica and largely crystalline hafnia", "design": {"dopant": "Dy", "codopant": "Zr", "share": 50, "cations": 12}, "added_cations_1e14_per_cm2": {"Dy": 5.44, "Zr": 5.44}, "method": "Learned potentials made this structure. NEP89 quenched the two films, and PET-MAD relaxed them, and then, with every mass set to 25 u, melted the middle of the stack at 5000 K, held it at 3200 K for 4.5 ps, cooled it to 1400 K in 9 ps and then to 100 K, and relaxed it. r²SCAN in our DFT code at 500 eV (PAW, Γ point, dipole correction) then relaxed it for up to 12 steps, towards 0.12 eV/Å. Atoms tagged 0 stayed where the potentials put them, and those tagged 2 moved as one body. The undoped stacks' and crystalline oxides' values were calculated beforehand in our DFT code, with the same PAW files. A threshold shift is the vacuum step of a blank, which is the same stack with a layer of HfO₂, less this stack's. The learned potential is poor for open 4f shells, so it melted Y in place of Dy, and only the DFT relaxation tells the two apart. There Dy is trivalent, with its 4f electrons held in the core, so their levels are left out of the gap. The blank's layer has as many cations as this one. What HSE06 adds to the blank is taken from a blank with eight. No cell was tested for whether bonds still join the silica to the hafnia.", "check_against_measurements": "At this dose the method failed its check. With La, Al and Y, mean shifts from the blank were 0.37 V off, where predicting no shift gives 0.29, though the three came out in the measured order. From the stack with no layer, which wasn't the check's zero, they were 0.20 V off. The measured values were interpolated or scaled from other doses, and the other elements and quantities are unchecked at this one. Measured with Dy alone, in other stacks: about −0.25 V from a 1 nm cap, of which an unknown share reached the interface (Van Elshocht et al., Journal of Vacuum Science and Technology B 27, 209, 2009). No measured shift was compared for Zr.", "limits": "There is no silicon channel, gate metal or fixed charge, and the layer was put at the interface by hand. The potentials have no explicit long-range electrostatics. PET-MAD's energies favour large dipoles more than r²SCAN's do, so it probably exaggerates differences between layers. The slab's free faces can set its gap. The melt's height is fixed by an assumed volume for each oxide, which the added thickness mostly repeats.", "note": "This is one small glass. Its step scatters from glass to glass by 0.6 to 1.2 V, depending on the layer, so only the mean of many is a prediction. A state's shares are as our DFT code divides it among the atoms, and another division would give other shares.", "caution": "Some of these results are doubtful; see the notes after them.", "zero_of_the_shifts": "The blank only adds HfO₂ to HfO₂, which should shift nothing, yet its vacuum step lies 0.41 ± 0.05 V from that of the stack with no layer, for an unknown cause. So the zero of these shifts is unsure by about that much, and those from the blank were mostly more negative than the measured ones. This layer's mean shift is negative from the blank and positive from the stack with no layer, so the calculation doesn't show which way it moves a threshold.", "threshold_shift_of_all_cells_V": {"mean": -0.297, "standard_error": 0.068, "cells": 128, "mean_from_the_stack_with_no_layer": 0.113}, "r2SCAN": {"vacuum_step_hafnia_less_silica_eV": -1.159, "slab_gap_eV": 4.32, "highest_filled_state_shares": {"O": 0.95, "Si": 0.01, "Hf": 0.02, "Dy": 0.02, "Zr": 0.01}, "lowest_empty_state_shares": {"O": 0.4, "Si": 0.0, "Hf": 0.59, "Dy": 0.0, "Zr": 0.01}, "threshold_shift_V": -0.701, "largest_force_left_eV_per_angstrom": 0.883, "dopants": {"Dy": {"effective_coordination_number": 5.18, "oxygen_bond_angstrom": 2.235, "share_of_its_oxygens_on_Si": 0.33, "share_of_its_oxygens_on_Hf": 0.48}, "Zr": {"effective_coordination_number": 5.59, "oxygen_bond_angstrom": 2.091, "share_of_its_oxygens_on_Si": 0.08, "share_of_its_oxygens_on_Hf": 0.62}}, "Si_O_Si_bridges": 44, "oxygens_on_one_Si": 8, "O_O_bonds": 0}, "structure_from_the_learned_potentials": {"cell_angstrom": [10.5, 10.5, 31.0], "elements": "O Si O O O O Si O O O Si O O Si O O Si Si Si O O Si O O O Si Si O Si O O O Si O O Si Si O O Si O Si O Si O O O O Si Si O O Si O O Si O O Si O O O O O O O Si O O O Si O O O Hf O O O O O Hf O O Hf O O Hf O O O Hf O O O Hf O O O Hf O Hf O O O O O O O O O O O Hf O O Hf Hf Hf O O Hf O O Hf Hf Hf Hf Hf Hf Hf O O O Hf Hf Hf O O O O O O Hf O Dy O O O O O O O O O Dy O Zr O O Zr O O Zr O Dy Zr O Zr O Zr Dy Dy Dy O O O O", "tags": "010010001011001101110100101100110100100110001000000100100001011101101111112212221112112212212112212111222112122222112122222121222111111121111212111111111111111111111111111111111", "positions_angstrom": [[7.891, 5.193, 6.621], [10.071, 3.938, 12.836], [6.822, 0.282, 8.351], [1.609, 0.13, 8.302], [0.926, 1.538, 10.597], [0.536, 1.276, 6.18], [8.693, 3.921, 7.286], [8.406, 7.182, 8.323], [0.875, 9.295, 12.0], [0.491, 7.145, 8.215], [8.206, 3.775, 10.285], [8.082, 2.137, 9.991], [2.058, 3.404, 5.671], [9.74, 7.282, 9.261], [10.06, 6.085, 10.323], [6.994, 9.274, 10.443], [4.563, 2.6, 8.56], [2.157, 8.134, 11.85], [0.98, 5.612, 11.008], [6.908, 4.702, 10.384], [5.439, 8.671, 8.055], [9.764, 9.084, 11.628], [3.94, 5.146, 5.533], [1.858, 6.798, 5.942], [2.139, 5.433, 9.889], [4.308, 0.776, 6.231], [5.828, 5.451, 11.336], [8.984, 7.915, 12.47], [6.03, 9.64, 9.205], [7.02, 7.79, 6.148], [6.78, 9.211, 13.035], [6.098, 0.98, 11.692], [7.302, 1.797, 8.617], [9.765, 8.685, 10.046], [4.41, 7.724, 5.787], [0.564, 7.515, 6.619], [7.425, 7.688, 12.974], [9.622, 7.086, 5.991], [4.414, 2.258, 5.483], [4.563, 0.918, 10.959], [8.817, 10.422, 11.853], [1.221, 1.483, 9.104], [6.127, 2.892, 8.658], [3.434, 6.524, 6.269], [5.361, 4.422, 12.466], [3.928, 3.719, 7.605], [5.436, 10.142, 5.874], [4.317, 1.161, 7.823], [8.194, 6.815, 6.742], [3.628, 3.622, 6.016], [8.135, 2.38, 7.333], [1.345, 6.747, 12.09], [0.884, 2.815, 6.601], [3.536, 6.479, 7.878], [8.864, 3.798, 11.754], [1.424, 10.497, 6.68], [8.848, 4.271, 8.846], [2.868, 0.084, 5.943], [5.616, 8.594, 6.438], [0.848, 4.251, 11.864], [0.703, 9.109, 6.361], [6.588, 6.757, 11.968], [3.465, 0.635, 12.021], [4.7, 10.202, 9.918], [10.112, 3.799, 6.512], [4.112, 2.279, 10.096], [3.33, 6.507, 9.542], [1.507, 2.741, 8.117], [4.685, 6.011, 10.284], [9.606, 7.144, 16.393], [7.176, 10.215, 11.806], [2.82, 7.903, 10.323], [6.391, 3.417, 21.416], [3.035, 0.939, 21.826], [10.035, 0.677, 23.988], [8.287, 10.061, 23.701], [10.007, 0.952, 21.888], [6.535, 9.739, 25.513], [8.286, 7.337, 23.509], [8.282, 2.088, 23.502], [9.124, 1.945, 15.206], [6.536, 0.893, 21.854], [1.599, 9.132, 20.516], [4.784, 8.592, 25.09], [10.033, 6.082, 21.827], [10.378, 9.466, 18.285], [1.283, 8.593, 25.094], [1.283, 4.815, 23.704], [4.575, 9.103, 20.205], [4.784, 10.062, 23.698], [8.284, 3.339, 25.088], [3.119, 3.464, 21.326], [8.285, 4.812, 23.701], [2.029, 5.372, 16.994], [8.296, 7.363, 21.462], [3.035, 2.046, 25.457], [3.039, 7.298, 25.466], [1.108, 1.192, 19.837], [6.534, 5.926, 23.992], [1.107, 3.73, 19.569], [10.238, 10.223, 20.132], [2.071, 0.004, 14.961], [4.782, 4.814, 23.702], [6.531, 7.298, 25.461], [6.533, 2.047, 25.455], [0.644, 6.584, 19.548], [7.366, 1.398, 14.341], [4.78, 7.339, 23.506], [8.199, 6.202, 19.813], [4.782, 2.088, 23.502], [10.03, 2.045, 25.46], [1.284, 10.063, 23.701], [3.034, 0.677, 23.986], [1.281, 7.341, 23.511], [6.494, 6.13, 21.866], [8.275, 2.171, 21.324], [8.286, 8.591, 25.092], [4.096, 4.876, 17.019], [3.033, 9.739, 25.514], [1.28, 2.09, 23.504], [4.783, 3.339, 25.087], [10.036, 9.738, 25.517], [10.031, 7.296, 25.47], [1.168, 7.422, 21.329], [10.034, 5.929, 23.995], [9.886, 4.837, 19.896], [1.282, 3.341, 25.09], [6.536, 0.676, 23.986], [3.033, 5.929, 23.994], [4.892, 7.489, 21.299], [6.814, 8.648, 21.17], [7.306, 5.572, 17.106], [4.96, 1.218, 19.729], [6.393, 10.26, 19.986], [4.659, 2.265, 21.455], [1.17, 3.513, 17.59], [6.533, 4.487, 25.515], [5.588, 1.85, 16.46], [8.318, 0.636, 19.947], [1.635, 8.299, 16.506], [7.996, 3.76, 15.338], [10.033, 4.486, 25.517], [1.333, 2.491, 21.346], [3.032, 4.487, 25.517], [6.206, 7.341, 17.767], [3.044, 6.696, 21.699], [5.324, 6.517, 19.592], [4.792, 9.963, 15.76], [3.564, 2.167, 14.3], [8.099, 1.81, 17.04], [0.385, 2.019, 16.505], [3.158, 8.35, 13.056], [5.301, 4.255, 15.658], [8.161, 3.593, 19.571], [5.648, 2.901, 13.939], [10.101, 4.841, 17.768], [0.657, 6.854, 17.507], [6.711, 9.45, 18.138], [9.787, 8.637, 21.311], [6.572, 4.87, 20.058], [10.387, 2.508, 13.587], [9.943, 3.443, 21.441], [8.553, 5.787, 15.436], [9.787, 5.076, 13.936], [1.826, 1.196, 13.119], [6.893, 3.399, 17.049], [9.451, 10.474, 15.526], [3.649, 1.213, 16.078], [3.094, 3.052, 17.141], [0.679, 10.237, 16.594], [6.906, 0.091, 16.117], [3.014, 0.029, 19.64], [3.379, 8.462, 15.186], [7.383, 7.085, 14.47], [5.425, 4.175, 18.45], [4.443, 6.877, 16.632], [2.492, 0.343, 17.546]]}, "structure_after_r2SCAN": {"cell_angstrom": [10.5, 10.5, 31.0], "elements": "O Si O O O O Si O O O Si O O Si O O Si Si Si O O Si O O O Si Si O Si O O O Si O O Si Si O O Si O Si O Si O O O O Si Si O O Si O O Si O O Si O O O O O O O Si O O O Si O O O Hf O O O O O Hf O O Hf O O Hf O O O Hf O O O Hf O O O Hf O Hf O O O O O O O O O O O Hf O O Hf Hf Hf O O Hf O O Hf Hf Hf Hf Hf Hf Hf O O O Hf Hf Hf O O O O O O Hf O Dy O O O O O O O O O Dy O Zr O O Zr O O Zr O Dy Zr O Zr O Zr Dy Dy Dy O O O O", "tags": "010010001011001101110100101100110100100110001000000100100001011101101111112212221112112212212112212111222112122222112122222121222111111121111212111111111111111111111111111111111", "positions_angstrom": [[7.891, 5.193, 6.621], [9.952, 3.961, 12.734], [6.822, 0.282, 8.351], [1.609, 0.13, 8.302], [0.611, 1.597, 10.496], [0.536, 1.276, 6.18], [8.693, 3.921, 7.286], [8.406, 7.182, 8.323], [0.71, 9.263, 11.917], [0.491, 7.145, 8.215], [8.086, 3.858, 10.232], [7.979, 2.196, 10.044], [2.058, 3.404, 5.671], [9.74, 7.282, 9.261], [10.056, 6.095, 10.316], [6.853, 9.484, 10.605], [4.563, 2.6, 8.56], [2.054, 8.219, 11.631], [0.972, 5.62, 10.988], [6.81, 4.829, 10.242], [5.439, 8.671, 8.055], [9.572, 9.057, 11.627], [3.94, 5.146, 5.533], [1.858, 6.798, 5.942], [2.126, 5.402, 9.875], [4.308, 0.776, 6.231], [5.728, 5.56, 11.216], [8.831, 7.887, 12.506], [6.03, 9.64, 9.205], [7.02, 7.79, 6.148], [6.66, 9.211, 13.194], [5.619, 0.971, 11.76], [7.302, 1.797, 8.617], [9.61, 8.675, 10.042], [4.41, 7.724, 5.787], [0.564, 7.515, 6.619], [7.27, 7.673, 12.998], [9.622, 7.086, 5.991], [4.414, 2.258, 5.483], [4.259, 0.779, 10.788], [8.728, 10.421, 11.92], [1.221, 1.483, 9.104], [6.127, 2.892, 8.658], [3.434, 6.524, 6.269], [5.21, 4.493, 12.266], [3.928, 3.719, 7.605], [5.436, 10.142, 5.874], [4.317, 1.161, 7.823], [8.194, 6.815, 6.742], [3.628, 3.622, 6.016], [8.135, 2.38, 7.333], [1.355, 6.786, 12.031], [0.884, 2.815, 6.601], [3.536, 6.479, 7.878], [8.716, 4.019, 11.697], [1.424, 10.497, 6.68], [8.848, 4.271, 8.846], [2.868, 0.084, 5.943], [5.616, 8.594, 6.438], [0.781, 4.274, 11.854], [0.703, 9.109, 6.361], [6.479, 6.826, 11.904], [2.9, 0.359, 11.444], [4.606, 10.149, 9.736], [10.112, 3.799, 6.512], [3.963, 2.264, 10.032], [3.23, 6.551, 9.481], [1.507, 2.741, 8.117], [4.605, 6.205, 10.234], [8.912, 7.073, 16.302], [7.022, 10.45, 12.09], [2.576, 7.956, 10.078], [6.023, 3.23, 20.689], [2.625, 0.787, 21.114], [9.606, 0.499, 23.266], [7.859, 9.883, 22.979], [9.597, 0.755, 21.184], [6.107, 9.561, 24.79], [7.858, 7.159, 22.787], [7.854, 1.909, 22.779], [8.801, 1.723, 14.749], [6.117, 0.701, 21.134], [1.205, 8.954, 19.944], [4.356, 8.413, 24.368], [9.606, 5.88, 21.133], [10.137, 9.137, 17.684], [0.855, 8.415, 24.371], [0.855, 4.636, 22.981], [4.166, 8.854, 19.47], [4.356, 9.884, 22.976], [7.855, 3.16, 24.365], [2.714, 3.275, 20.56], [7.856, 4.634, 22.979], [1.677, 5.25, 16.499], [7.875, 7.171, 20.758], [2.607, 1.868, 24.735], [2.61, 7.119, 24.744], [0.689, 0.989, 19.147], [6.106, 5.748, 23.27], [0.668, 3.533, 18.855], [9.832, 10.022, 19.462], [1.76, -0.147, 14.457], [4.354, 4.636, 22.98], [6.103, 7.12, 24.738], [6.105, 1.868, 24.733], [0.312, 6.32, 18.925], [7.179, 1.152, 13.52], [4.352, 7.16, 22.784], [7.856, 6.008, 19.128], [4.354, 1.91, 22.779], [9.602, 1.867, 24.738], [0.855, 9.885, 22.978], [2.605, 0.499, 23.264], [0.852, 7.162, 22.789], [6.076, 5.914, 21.122], [7.857, 1.97, 20.605], [7.857, 8.412, 24.37], [3.726, 4.696, 16.592], [2.604, 9.561, 24.791], [0.852, 1.912, 22.781], [4.354, 3.16, 24.365], [9.608, 9.559, 24.794], [9.603, 7.117, 24.747], [0.766, 7.227, 20.664], [9.605, 5.75, 23.273], [9.48, 4.636, 19.258], [0.854, 3.162, 24.367], [6.108, 0.497, 23.263], [2.604, 5.75, 23.272], [4.484, 7.233, 20.531], [6.372, 8.43, 20.489], [6.826, 5.14, 16.831], [4.562, 0.987, 19.026], [5.985, 10.029, 19.29], [4.283, 2.113, 20.71], [0.809, 3.389, 16.903], [6.105, 4.308, 24.793], [5.287, 1.565, 15.633], [7.919, 0.412, 19.264], [1.138, 8.082, 15.744], [7.567, 3.476, 14.864], [9.605, 4.308, 24.795], [0.937, 2.288, 20.64], [2.604, 4.308, 24.795], [5.965, 7.17, 16.971], [2.638, 6.471, 20.991], [4.94, 6.287, 18.785], [4.413, 9.702, 15.34], [3.23, 1.979, 13.717], [7.668, 1.441, 16.444], [-0.01, 1.811, 15.971], [3.228, 8.401, 12.664], [4.914, 4.026, 15.261], [7.8, 3.344, 18.85], [5.308, 2.743, 13.452], [9.665, 4.69, 16.994], [0.22, 6.8, 16.951], [6.389, 9.258, 17.474], [9.363, 8.425, 20.594], [6.214, 4.684, 19.286], [10.126, 2.449, 13.306], [9.536, 3.25, 20.76], [8.276, 5.443, 15.329], [9.703, 4.983, 13.956], [1.439, 1.108, 12.686], [6.42, 3.018, 16.554], [9.125, 10.262, 14.926], [3.29, 0.989, 15.495], [2.7, 2.86, 16.506], [0.354, 10.03, 15.985], [6.551, -0.27, 15.409], [2.615, -0.186, 19.022], [3.073, 8.191, 14.739], [7.098, 6.957, 14.455], [4.942, 3.721, 17.98], [4.117, 6.655, 16.042], [2.123, 0.128, 16.956]]}, "notes_on_the_results": {"known_limit": "Where our DFT code holds a lanthanide's 4f shell in the core, it uses pslibrary's PAW files with an added f projector. That projector was set by agreement with VASP, so a repeat in VASP isn't wholly independent. "}, "run_times": ["melt and quench of 2 cells with the learned potential PET-MAD, 64 runs (177 atoms): 2,281 to 5,021 s each on 4 vCPUs (AMD EPYC, Intel Xeon).", "r²SCAN relaxation in our DFT code, 128 runs (177 atoms): 111 to 1,542 s each on 16 vCPUs (AMD EPYC, Intel Xeon).", "HSE06 single point in our DFT code, 4 runs (177 atoms): 526 to 774 s each on 16 vCPUs (AMD EPYC)."]}